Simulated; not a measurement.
{"formula": "Pb2CdOsO6", "space_group": "P2_1/c", "property": "electric field gradients and quadrupole couplings", "method": {"name": "r²SCAN", "program": "dft", "known_error": "These runs use the DFT code's usual PAW data, as the ground state did."}, "notes": ["The gradients are for atoms at rest. Vzz is the tensor's principal value of largest size. A coupling is the size of eQVzz/h, for the isotope's tabulated quadrupole moment Q (Stone, IAEA, INDC(NDS)-0833, 2021). A site's number counts its element's sites in the structure's order.", "Spin–orbit coupling is left out, which can move the gradients at and beside Pb and Os. In our tests it moved some heavy elements' by next to nothing, and Bi's in Bi₂Se₃ by over half.", "We haven't compared a gradient at Pb and Os with measurement, so the known error doesn't cover it.", "The gradients are those of the magnetic state, whose order, uneven filling of the orbitals or slight distortion can give a site a gradient or an asymmetry that the structure's symmetry forbids. Where it makes a site's atoms differ, the largest is given. An NQR line leaves out the hyperfine field of that order, which would split it.", "The gradient at Os depends on how its open d shell is filled, which spin–orbit coupling, left out here, can change. In our tests on four salts of Fe with nearly degenerate d orbitals, the splittings were mostly 1.6 to 3 times too large.", "The remaining notes are on the crystal's structure and ground state.", "Without a U, r²SCAN can turn an insulating oxide or halide with moments into a metal.", "The magnetic orders were compared without spin–orbit coupling, which is strong on Os, and can change which is lowest.", "r²SCAN can give a metal moments that are too large, or that the real one lacks, and can choose the wrong order."], "caution": "Some of these results are doubtful; see the notes after them.", "values": {"sites": {"Pb": {"Vzz_1e21_V_per_m2": -12.4, "asymmetry": 0.4}, "Cd": {"Vzz_1e21_V_per_m2": -2.43, "asymmetry": 0.53}, "Os": {"Vzz_1e21_V_per_m2": -3.44, "asymmetry": 0.86, "Vzz_axis": "at 32° to its shortest bond (to O)", "isotope": "189Os", "quadrupole_coupling_size_MHz": 71.5, "highest_NQR_line_MHz": 39.9}, "O1": {"Vzz_1e21_V_per_m2": 4.46, "asymmetry": 0.29, "isotope": "17O", "quadrupole_coupling_size_MHz": 2.76, "highest_NQR_line_MHz": 0.816}, "O2": {"Vzz_1e21_V_per_m2": 4.15, "asymmetry": 0.24, "isotope": "17O", "quadrupole_coupling_size_MHz": 2.57, "highest_NQR_line_MHz": 0.763}, "O3": {"Vzz_1e21_V_per_m2": 4.45, "asymmetry": 0.68, "isotope": "17O", "quadrupole_coupling_size_MHz": 2.75, "highest_NQR_line_MHz": 0.768}}}, "structure": {"cell": {"a": 5.691, "b": 5.895, "c": 9.922, "beta": 124.65}, "sites": [["Pb", "4e", 0.2381, 0.0409, 0.7446], ["Cd", "2a", 0, 0, 0], ["Os", "2d", 0.5, 0, 0.5], ["O", "4e", 0.184, 0.1801, 0.4624], ["O", "4e", 0.2689, 0.7324, 0.447], ["O", "4e", 0.3627, 0.0393, 0.2722]], "relaxed_in": "r²SCAN", "starting_structure": "a calculated one from the Alexandria database"}, "ground_state": {"method": "r²SCAN", "program": "dft", "energy_above_hull_meV_per_atom": 0, "magnetic_order": "ferromagnetic"}, "notes_on_the_results": {"notes": ["By Löwdin's projections in the DFT code, Os's d orbitals hold 5.63 electrons, and dxy + dx²−y² − (dxz + dyz)/2 − dz² is +0.01, with z along the axis of Vzz. These counts move charge from anions to cations, so they compare only between sites with like neighbours, and to about 0.03 electron. A positive imbalance makes Vzz more positive, but uneven p orbitals, which aren't counted, often outweigh it.", "At Pb, Cd, O1, O2 and O3, a coarser mesh of k-points may change the gradient by up to a quarter, or by 0.04 × 10²¹ V/m² where it is small.", "Where the asymmetry is near 1, Vzz's sign and axis say little."]}, "run_times": {"this_property": ["r²SCAN single point with electric field gradients (20 atoms, 672 k-points, spin-polarised): 1.7 min on 16 vCPUs (Intel Xeon).", "r²SCAN single point with electric field gradients on a coarser k-mesh as a check (20 atoms, 336 k-points, spin-polarised): 89 s on 16 vCPUs (Intel Xeon).", "r²SCAN single point (20 atoms, 576 k-points, spin-polarised): 4.2 min on 16 vCPUs (Intel Xeon).", "Together these used 2.0 vCPU-hours."]}}